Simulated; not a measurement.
{"formula": "RbDyMgTe3", "space_group": "Cmcm", "property": "effective masses", "method": {"name": "r²SCAN+rVV10 without spin–orbit coupling or phonons, as the bare bands' conductivity masses, averaged over each edge's carriers at 300 K", "program": "Our DFT code and BoltzTraP2 26.3.1", "known_error": "We have no test with 4f electrons in the core, and in our tests against HSE06 with spin–orbit coupling, r²SCAN's mean masses were 8% off for the electrons of 12 semiconductors and 13% off for the holes of nine, which were mostly too light."}, "notes": ["A carrier's mass is the harmonic mean over directions.", "The distance to the next band is the least at one k-point, among the states within 0.1 eV of the edge.", "Spin–orbit coupling on its heavy atoms can change the masses markedly.", "Real 4f levels, which are left out, can lie within the gap, and then take the place of a band edge.", "Coordinates of k are in the reciprocal axes of the conventional cell.", "The remaining notes are on the crystal's structure and ground state.", "Dy is calculated as trivalent, with its 4f electrons held in the core, so their moment and levels are left out. Its PAW file is pslibrary's, regenerated with an added f projector that was set by agreement with VASP.", "The gap in r²SCAN+rVV10 is typically 20 to 30% too narrow, by our tests.", "With spin–orbit coupling a gap in r²SCAN+rVV10 is usually too narrow, so it needn't be nearer the real one than the gap without.", "The ground state's values with spin–orbit coupling are our DFT code's without it, plus the changes that VASP finds in r²SCAN, since our DFT code can't add it with our PAW files that hold 4f electrons in the core."], "caution": "The crystal's structure or ground state is in some doubt; see the notes after the results.", "structure": {"cell": {"a": 4.483, "b": 15.987, "c": 11.756}, "sites": [["Rb", "4c", 0, 0.2527, 0.25], ["Dy", "4a", 0, 0, 0], ["Mg", "4c", 0, 0.5377, 0.25], ["Te", "4c", 0, 0.9331, 0.25], ["Te", "8f", 0, 0.3715, 0.552]], "relaxed_in": "r²SCAN+rVV10", "starting_structure": "a calculated one from the Alexandria database"}, "values": {"electron_mass_mₑ": 0.49, "electron_masses_by_direction_mₑ": {"along a": 0.23, "along b": 1.1, "along c": 1.1}, "electron_density_of_states_mass_mₑ": 0.65, "effective_density_of_conduction_states_at_300_K_per_cm3": 1.3e+19, "conduction_bottom_at": "zone-boundary point k = (0, 1, 0)", "distance_to_the_next_conduction_band_eV": 0.21, "hole_mass_mₑ": 0.57, "hole_masses_by_direction_mₑ": {"along a": 0.24, "along c": 1.5, "along b": 2.0}, "hole_density_of_states_mass_mₑ": 0.88, "effective_density_of_valence_states_at_300_K_per_cm3": 2.1e+19, "valence_top_at": "Γ", "distance_to_the_next_valence_band_eV": 0.01}, "ground_state": {"method": "r²SCAN+rVV10", "program": "our DFT code", "energy_above_hull_meV_per_atom": 9, "magnetic_order_without_4f_moments": "none"}, "notes_on_the_results": {"notes": ["The remaining notes are on the crystal's structure and ground state.", "The ground state's band edges weren't searched for again with spin–orbit coupling, so its gap with that may be too wide."]}, "run_times": {"this_property": ["Our DFT code, r²SCAN+rVV10 single point with band energies, 6 runs (12 atoms, 24 k-points): from 8 s (bands at 34 k-points) to 36 s (bands at 320 k-points) on 16 vCPUs, summing to 1.7 min.", "BoltzTraP2, band interpolation and Boltzmann transport (12 atoms, 7 bands, 685 irreducible k-points): 14 s on 4 vCPUs (AMD EPYC).", "Together these used 28 vCPU-minutes."]}}